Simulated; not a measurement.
{"formula": "YPt2GaGe", "space_group": "P4/nmm", "property": "optical response and colour of a metal", "method": {"name": "r²SCAN", "program": "dft", "known_error": "In our tests on 21 metals, its reflectance near 633 nm missed the measured one by 4 percentage points in the median, but by 19 to 28 in copper, TiN and AuAl₂, and in an earlier test by 38 in VN."}, "notes": ["The spectrum is that of independent particles, without local fields or spin–orbit coupling. The free electrons' damping isn't calculated, but taken as 0.1 eV. The transitions between bands are smeared by 0.1 eV, and their lifetimes, which would smooth peaks and dips, are left out.", "A reflectance is a flat surface's at normal incidence, and the colour is that of its mirror reflection in daylight. They and ε are means over polarisations. The film is free-standing and has that mean ε, and the sunlight is AM1.5G. The sphere is far smaller than the wavelength, and a value for a range is a mean over photon energy.", "The lowest plasmon is taken as the first energy at which ε₁ rises through zero with an ε₂ under 2, or under 5 if that zero is sharp. The strongest peak of energy loss can lie far higher. Over 8 eV ε₁ often grazes zero, so the plasmon can be many eV wide, and another zero could have counted. Its energy hasn't been tested against measurement."], "structure": {"origin_choice": 2, "cell": {"a": 4.191, "c": 10.442}, "sites": [["Y", "2c", 0.25, 0.25, 0.2525], ["Pt", "2a", 0.75, 0.25, 0], ["Pt", "2c", 0.25, 0.25, 0.6315], ["Ga", "2c", 0.25, 0.25, 0.8653], ["Ge", "2b", 0.75, 0.25, 0.5]], "relaxed_in": "r²SCAN", "starting_structure": "a calculated one from the Open Quantum Materials Database"}, "values": {"unscreened_plasma_energy_of_free_electrons_eV": 4.32, "least_unscreened_plasma_energy_over_polarisations_eV": 1.84, "polarisation_of_plasmon_and_onset": "across c", "lowest_plasmon_eV": 14.13, "interband_onset_eV": null, "reflectance_percent": {"450 nm": 41, "550 nm": 57, "633 nm": 63, "650 nm": 63}, "permittivity_at_633_nm": {"ε1": -8.0, "ε2": 18}, "interband_ε2": {"0.5 eV": 55, "0.75 eV": 53, "1 eV": 43, "1.25 eV": 32, "1.5 eV": 24, "2 eV": 17, "3 eV": 9.9, "5 eV": 7.7}, "plasmonic_quality_−ε1/ε2_at_633_nm": 0.45, "colour_CIELAB": {"L*": 80, "a*": 0, "b*": 16, "C*": 16}, "sunlight_absorbed_by_an_opaque_piece_percent": 39, "daylight_through_a_10_nm_film_percent": 33, "width_of_hyperbolic_range_eV": 0.0, "absorption_of_a_small_sphere_in_water_um2_per_um3": {"400 to 700 nm": 22, "700 to 1350 nm": 5.1}, "mean_interband_ε2_from_800_to_2500_nm": 41}, "ground_state": {"method": "r²SCAN", "program": "dft", "energy_above_hull_meV_per_atom": 57, "magnetic_order": "none"}, "notes_on_the_results": {"notes": ["The free electrons' plasma energy is 4.32 eV (5.1 across c and 1.8 along c). The plasmon is given for light polarised across c, where the crystal conducts best. That polarisation's ε₁ first rises through zero at 2.83 eV, but with an ε₂ of 9.0 that is too damped to count as a plasmon. The lowest zero that is sharp, or has little loss, is the plasmon at 14.13 eV.", "For light polarised across c, the ε₂ of the transitions between bands is already over 1 at 0.3 eV, the lowest energy that is looked at, so no onset is given. A clear window, in which it stays under 1 just above the plasmon, is looked for only where the plasmon lies under 5 eV.", "The absorption of a small sphere of it in water has no strong, clear peak between 0.5 and 5 eV, but rises to 58 μm² per μm³ by 5 eV. The sphere's plasmon needs ε₁ near −3.5 and a small ε₂.", "From 4.67 eV to 6.67 eV, ε₁ is negative for one polarisation and positive for another, and that is the widest of several such stretches. But to count as hyperbolic it has to be larger in size than ε₂ in both, and no such range is 0.05 eV wide. Within that stretch it comes nearest at 5.65 eV, where ε is 1.5 + 6.9i across c and −1.6 + 7.6i along c."]}, "run_times": {"this_property": ["r²SCAN single point with independent-particle optics (10 atoms, 384 k-points, 192-point k-mesh for the optics, 160 bands, k·p interpolation between the k-points): 1.8 min on 4 vCPUs (Intel Xeon)."]}}